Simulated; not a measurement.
{"formula": "LaYIn2", "space_group": "Pmmm", "property": "magnetic ground state among collinear orders", "method": {"name": "r²SCAN", "program": "dft", "known_error": "On metals with no moment on V to Ni or in an f shell in our tests, it told rightly whether a magnet has a net moment or is an antiferromagnet in 4 of 7, gave moments to 7 of 18 that have no magnetic order, and made weak magnets' moments several times too large. Its competing phases and elements may have used any of our builds. Put on one zero, their energies agreed within 0.13 meV per atom in nine of ten, but about one magnetic run in fifty ended in another state."}, "notes": ["The moments are spins alone, and a site's is that within a sphere whose radius is about 0.4 of its atom's shortest bond."], "caution": "Some of these results are doubtful; see the notes after them.", "structure": {"cell": {"a": 3.542, "b": 4.417, "c": 7.306}, "sites": [["La", "1a", 0, 0, 0], ["Y", "1c", 0, 0, 0.5], ["In", "2t", 0.5, 0.5, 0.2766]], "relaxed_in": "r²SCAN", "starting_structure": "a calculated one from the Alexandria database"}, "values": {"magnetic_order": "antiferromagnetic", "kind_of_order_is_decided_in_this_method": false, "net_moment_μB_per_formula_unit": 0.0, "site_moments_μB": {"La": [0.22, -0.22], "Y": [0.08, -0.08]}, "list_of_orders": [{"order": "the ground state's order (spins opposed in all of the La–La pairs at 4.39 Å and none at 7.31 Å)", "energy_meV_per_magnetic_atom": -1.1}, {"order": "spins opposed in all of the La–La pairs at 4.39 Å and all at 7.31 Å", "energy_meV_per_magnetic_atom": -0.5}, {"order": "spins opposed in all of the La–La pairs at 4.39 Å and half at 7.31 Å", "energy_meV_per_magnetic_atom": -0.2}, {"order": "parallel spins", "energy_meV_per_magnetic_atom": 0}]}, "ground_state": {"method": "r²SCAN", "program": "dft", "energy_above_hull_meV_per_atom": 11}, "notes_on_the_results": {"notes": ["By their coarse meshes of k-points, the list's energies can be several meV off.", "The magnetic order is undecided, since the lowest states are too close to rank with confidence. The values are for one of them. Spins are parallel out to 3.54 Å, and opposed in all of the La–La pairs at 4.42 Å and in all at 5.66 Å. The spins form alternating (010) layers, 4.4 Å apart. DFT often gives a metal weak moments that the real one lacks, so this one's may not be real.", "This is the lowest state found from 11 collinear starts. The list's distances and energies, per La, are from rougher runs with fewer k-points, on the structure relaxed from parallel spins. With the two compared states relaxed and with the full k-points, this state lies 1.8 meV per La below parallel spins. The list leaves out further states, from +2.6 up."]}}